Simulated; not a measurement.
{"formula": "CsRb2NpF6", "space_group": "C2/m", "property": "effective masses", "method": {"name": "r²SCAN without spin–orbit coupling or phonons, as the bare bands' conductivity masses, averaged over each edge's carriers at 300 K", "program": "The DFT code and BoltzTraP2 26.3.1"}, "notes": ["A carrier's mass is the harmonic mean over directions.", "The distance to the next band is the least at one k-point, among the states within 0.1 eV of the edge.", "A density-of-states mass is that of one band with both spins which would hold as many carriers.", "The moments are held in their order, which a real crystal may have lost at 300 K. Another order, even of nearly the same energy, can halve or double a heavy mass.", "Values are capped at 50 mₑ. A heavier mass is only rough, and the interpolation's noise can make it far too light.", "In reality an actinide's 5f bands are much changed by spin–orbit coupling and by correlation, which are left out, so the figures for any edge that is made of them are only a rough guide.", "Coordinates of k are in the reciprocal axes of the conventional cell.", "The remaining notes are on the crystal's structure and ground state.", "A partly filled 5f shell has several states in r²SCAN, and a calculation can end in one that is up to 0.1 eV per atom above the lowest, with another gap and another ranking of the magnetic orders.", "The ground state's moments on neptunium are the spins alone, without the orbital moments that spin–orbit coupling brings. The real moments on neptunium, and their order, may be quite different, or they may vanish.", "r²SCAN puts the filled 5f levels of neptunium too high and the empty ones too low, so the real gap may be much wider than r²SCAN's, as it was by 1.5 to 2 eV in our tests of three dioxides.", "The ground state's two gaps alone don't show whether spin–orbit coupling has inverted the bands.", "With spin–orbit coupling a gap in r²SCAN is usually too narrow, unless the bands are inverted, so it needn't be nearer the real one than the gap without.", "r²SCAN can choose the wrong magnetic order, or give one to a crystal that really has none."], "caution": "Some of these results are doubtful; see the notes after them.", "values": {"electron_mass_mₑ": 0.54, "electron_masses_by_direction_mₑ": {"at 14° from a": 0.51, "along b": 0.53, "at 14° from the normal to the ab plane": 0.58}, "electron_density_of_states_mass_mₑ": 0.34, "effective_density_of_conduction_states_at_300_K_per_cm3": 5.1e+18, "conduction_bottom_at": "Γ", "distance_to_the_next_conduction_band_of_its_spin_eV": 0.86, "distance_to_the_conduction_bottom_of_the_other_spin_eV": 0.09, "hole_mass_mₑ": "over 50", "hole_masses_by_direction_mₑ": {"at 16° from a": "over 50", "along b": "over 50", "at 16° from the normal to the ab plane": "over 50"}, "hole_density_of_states_mass_mₑ": 23, "effective_density_of_valence_states_at_300_K_per_cm3": 2.9e+21, "valence_top_at": "zone-boundary point k = (1, 0, 0)", "distance_to_the_next_valence_band_of_its_spin_eV": 0.17, "distance_to_the_valence_top_of_the_other_spin_eV": "over 3"}, "structure": {"cell": {"a": 11.959, "b": 6.95, "c": 6.951, "beta": 123.78}, "sites": [["Cs", "2a", 0, 0, 0], ["Rb", "4i", 0.248, 0, 0.7131], ["Np", "2d", 0, 0.5, 0.5], ["F", "4i", 0.2925, 0, 0.15], ["F", "8j", 0.0858, 0.273, 0.3721]], "relaxed_in": "r²SCAN", "starting_structure": "a calculated one from the Alexandria database"}, "ground_state": {"method": "r²SCAN", "program": "dft", "energy_above_hull_meV_per_atom": 64, "magnetic_order": "ferromagnetic", "kind_of_order_is_decided_in_this_method": false}, "notes_on_the_results": {"notes": ["Holes, whose edge lies at the zone-boundary point k = (1, 0, 0): 220 mₑ at 16° from a, 660 along b and 1100 at 16° from the normal to the ab plane, with a harmonic mean of 430. Their density-of-states mass, that of one band with both spins which would hold as many carriers as all their valleys do, is 23.5 mₑ. At the edge's own wavevector, the next band of its spin lies 0.20 eV lower. Among the states within 0.1 eV of the edge, that vertical distance falls to about 0.17 eV. The other spin's edge lies about 5.49 eV lower.", "The gap of these bands, 0.78 eV, is well under HSE06's, 2.09, so their edges may be other states than the real ones, or have other shapes.", "The remaining notes are on the crystal's structure and ground state.", "The magnetic order is undecided, since the lowest states are too close to rank with confidence."], "on_the_method": {"known_error": "We have no test on magnets or on bands as narrow as its holes', whose masses depend strongly on the functional, and whose real carriers often hop as small polarons."}}, "run_times": {"this_property": ["r²SCAN single point with band energies, 5 runs (10 atoms, 192 k-points, spin-polarised): from 45 s (bands at 155 k-points) to 1.9 min (bands at 320 k-points) on 16 vCPUs (Intel Xeon), summing to 6.4 min.", "BoltzTraP2, band interpolation and Boltzmann transport (10 atoms, 6 bands, 288 irreducible k-points): 7 s on 4 vCPUs (AMD EPYC).", "Together these used 1.7 vCPU-hours."]}}